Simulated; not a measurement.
{"formula": "Ca2AlO3Br", "space_group": "P4/nmm", "property": "refractive index and optical absorption", "method": {"name": "r²SCAN+rVV10 by independent particles, moved to HSE06's gap, without excitons, local fields, phonons or spin–orbit coupling", "program": "dft", "known_error": "In our tests on 54 crystals with direct gaps over 1.2 eV, it missed the refractive index measured below the gap by 3% on average, while Abbe numbers were about a quarter too high, and absorption near the edge was often only half the measured."}, "notes": ["Local fields would lower the index and the absorption most for light polarised perpendicular to its layers. In our tests on four layered semiconductors, that index less the one within the layers was 0.2 to 0.6 too high, so a large birefringence may be half the real one, and a small one many times too small or of the wrong sign.", "The remaining notes are on the crystal's structure and ground state.", "The gap in r²SCAN+rVV10 is typically 20 to 30% too narrow, by our tests."], "values": {"refractive_index_at_long_wavelengths": 1.83, "electronic_permittivity": 3.35, "refractive_index_at_589_nm": 1.85, "refractive_index_at_589_nm_by_polarisation": {"across c": 1.85, "along c": 1.87}, "birefringence_at_long_wavelengths": 0.02, "birefringence_at_589_nm": 0.022, "abbe_number": 48, "onset_of_direct_absorption_at_1_per_μm_eV": 6.58, "onset_above_band_gap_eV": 0.81, "onset_of_direct_absorption_at_10_per_μm_eV": 7.11, "direct_absorption_at_589_nm_per_μm": 0, "efficiency_of_an_ideal_solar_cell_0.5_μm_thick_by_direct_absorption_percent": 0.0}, "structure": {"origin_choice": 2, "cell": {"a": 3.68, "c": 15.003}, "sites": [["Ca", "2c", 0.25, 0.25, 0.0831], ["Ca", "2c", 0.25, 0.25, 0.3076], ["Al", "2c", 0.25, 0.25, 0.8136], ["O", "2c", 0.25, 0.25, 0.9331], ["O", "4f", 0.75, 0.25, 0.2081], ["Br", "2c", 0.25, 0.25, 0.5968]], "relaxed_in": "r²SCAN+rVV10", "starting_structure": "a calculated one, made by putting other elements into a structure from the Materials Project or the Crystallography Open Database and relaxing it with the learned potential PET-OMat"}, "ground_state": {"method": "r²SCAN+rVV10", "program": "dft", "energy_above_hull_meV_per_atom": 0, "magnetic_order": "none"}, "notes_on_the_results": {"notes": ["Every transition is moved up by 1.02 eV, which makes the least direct gap 6.30 eV, as in HSE06. The band gap in HSE06 is 5.77 eV, and without phonons nothing is absorbed between the two.", "The transition across r²SCAN+rVV10's least direct gap, at Γ, is forbidden or nearly so: its Kane energy 2|p|²/m is under 0.01 eV. The first transition at that point whose mean Kane energy is 1 eV or more lies 0.24 eV higher.", "Some polarisation reaches 1 per μm at 6.55 eV, and at 6.70 eV all of them do, a spread of 0.15 eV. By axis, it is first reached at 6.55 eV across c and 6.70 eV along c.", "Up to 13 eV, the mean ε₂, smoothed by 0.1 eV, has peaks of 6.3 at 8.6 eV and 6.2 at 9.4 eV.", "The onsets share the error of HSE06's gap. In our tests on crystals other than halides to which it gave 4 to 6 eV, HSE06 missed 14 measured band gaps by 0.4 eV on average, nearly always too narrow, and 28 edges of absorption by as much, either way."]}, "run_times": {"this_property": ["HSE06 single point with band energies (14 atoms, 36 k-points, bands at 2 k-points): 21 s on 16 vCPUs (Intel Xeon).", "r²SCAN+rVV10 single point with independent-particle optics (14 atoms, 98 k-points, 112 bands, k·p interpolation between the k-points): 3.5 min on 4 vCPUs (Intel Xeon).", "r²SCAN+rVV10 single point with independent-particle optics (14 atoms, 98 k-points, 1 k-point for the optics, 48 empty bands): 29 s on 4 vCPUs (Intel Xeon).", "Together these used 21 vCPU-minutes."]}}